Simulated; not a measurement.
{"formula": "BaLaMnSe3", "space_group": "Cmcm", "property": "lattice thermal conductivity", "of": {"temperature_K": 300}, "method": {"name": "harmonic phonons by finite displacements in r²SCAN+rVV10", "program": "Our DFT code for the forces and phonopy 4.13 for the interpolation, with our own scripts for the force constants and sums", "known_error": "In our tests of r²SCAN, 11 of 136 crystals with a measured structure had an imaginary mode, and in 7 crystals whose lowest mode was at 20i to 73i cm⁻¹, VASP's lay within 9 cm⁻¹ of it."}, "notes": ["The electrons are smeared by 0.15 eV, which weakens any anomaly that comes from the Fermi surface.", "The k-points can move a metal's low modes far: in our tests a denser mesh raised one by half in one metal, and made a large imaginary one real in another.", "Wavevectors q are in the reciprocal axes of the conventional cell. After ≡ comes the shortest equivalent one.", "The remaining notes are on the crystal's structure and ground state.", "Without a U, r²SCAN+rVV10 can turn an insulating sulfide or selenide with moments into a metal, as r²SCAN did GaV₄S₈ in our tests, though most such metals had no gap in HSE06 either.", "r²SCAN+rVV10 can give a metal moments that are too large, or that the real one lacks, and can choose the wrong order."], "caution": "The crystal's structure or ground state is in some doubt; see the notes after the results.", "structure": {"cell": {"a": 4.288, "b": 14.13, "c": 11.225}, "sites": [["Ba", "4c", 0, 0.2576, 0.25], ["La", "4a", 0, 0, 0], ["Mn", "4c", 0, 0.533, 0.25], ["Se", "4c", 0, 0.9307, 0.25], ["Se", "8f", 0, 0.3587, 0.5735]], "relaxed_in": "r²SCAN+rVV10", "starting_structure": "a calculated one from the Open Quantum Materials Database"}, "values": {"conductivity_W_per_m_K": null}, "ground_state": {"method": "r²SCAN+rVV10", "program": "our DFT code", "energy_above_hull_meV_per_atom": 105, "magnetic_order": "ferromagnetic", "kind_of_order_is_decided_in_this_method": false}, "notes_on_the_results": {"notes": ["No conductivity was calculated, since the Boltzmann equation needs every phonon to be real.", "There are imaginary modes at 2 of the 6 wavevectors that were calculated. The lowest calculated mode is 26i cm⁻¹ at the zone-boundary point q = (1, 0, 0) ≡ (0, 1, 0). It has 45% of its kinetic energy on Ba, 33% on Se and 18% on La, and moves the atoms mostly along c. Ba moves furthest. So in r²SCAN the crystal would distort at 0 K, but that functional can invent such a mode in a magnetic metal. In our test it gave a stable ferromagnet (hcp Co) a mode of about 250i cm⁻¹ in two codes, where PBEsol has a real one at 266 cm⁻¹.", "The remaining notes are on the crystal's structure and ground state.", "The magnetic order is undecided, since the lowest states are too close to rank with confidence."]}, "run_times": {"this_property": ["Our DFT code, r²SCAN+rVV10 single point, 71 runs (spin-polarised): from 24 s (12 atoms, 192 k-points) to 17 min (24 atoms, 320 k-points) on 16 vCPUs, summing to 4.2 h.", "phonopy, phonon spectrum and thermal properties from given force constants (12 atoms): 2 s on 4 vCPUs (AMD EPYC).", "phonopy, phonon density of states from given force constants (12 atoms): 2 s on 4 vCPUs (AMD EPYC).", "Together these used 68 vCPU-hours."]}}